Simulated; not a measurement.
{"fragment": "SiH2Cl", "formula": "SiH2Cl", "covered_by": "O*, 16 in the cell, or 12.9 a nm²", "face": "tetragonal WSi₂(112)", "about": "Part of a network of reactions for the thermal atomic layer deposition of WSi2 on itself. The slab was cut from the crystal at rev-vdW-DF2's lattice (a = 3.226, c = 7.858 Å), and is 8.4 Å thick, with its lowest 57% of atoms held and Si outermost. In rev-vdW-DF2 it had the lowest surface energy of 19 endings of 9 low-index faces that aren't polar, each in its smallest cell, at chemical potentials midway between those of the film's equilibria with its two neighbouring solids. In rev-vdW-DF2's tests of this slab with Cl, CO and an adatom, a finer k-mesh than the energies' moved an energy of adsorption by up to 0.005 eV (0.3%), a wider cell (where the site was the same) by 0.04 eV (2.4%), and more held layers by 0.09 eV (5.5%), where the percentages are of those energies' mean size. Its outer atoms shift off their symmetric places, in patterns that lie within 0.02 eV a cell of one another. The film is taken to be this form of the crystal, though it may grow in another, or be amorphous.", "method": "Plane-wave PAW DFT in our DFT code. rev-vdW-DF2 made the structures and vibrations, from starts that learned potentials proposed, and r²SCAN+rVV10, optB88-vdW and RPBE are single points on those structures. optB88-vdW is close kin to rev-vdW-DF2, so their agreement shows little. RPBE has no dispersion, so it binds large fragments too weakly, to the slab and to each other. A star marks what is adsorbed. Energies are electronic, with no zero-point energy unless they say so. PET-MAD ran with D3 dispersion. The slab is W24Si60, with its lowest 48 atoms held, in a cell of 1.24 nm² by 25 Å, with a dipole correction. Its k-mesh is 2×2 shifted for structures and 3×3 for energies, which are extrapolated from a Gaussian smearing of 0.2 eV. Each energy had a search for lower electronic states. rev-vdW-DF2's also tested for a magnet, and the other methods have spin only where it found one. In a bond or a structure the slab's atoms are marked (s) and the layer's (l), and z is from the slab's highest atom under the layer alone. Atoms count as bonded within 1.22 times the sum of their covalent radii plus 0.1 Å, and hollows of different stacking aren't told apart. Wavenumbers are with the slab held still, so by the reduced mass the stretch of a bond to one of its atoms is too low, by up to about half where that atom is much the lighter. The layer is held still too, so the stretch of a heavy atom's bond to one of its light atoms can be several times too low. The layer's copies are spectators, and whatever the equation names is added to them. Every structure has that same count, which stay whole on the slab but are arranged anew, and its energy is taken against the layer alone, as its own search arranged it, which needn't be the lowest way. What is added can squeeze the spectators into the rest of a small cell, which can cost more than on a wide face at this coverage. Only a metal atom that is added, bare or in a complex, may bond to spectators, and not if one of its ligands is their like. Any other bond to one counts as another species, and so as another step. Whether such a layer would form, or last at a process's temperature, isn't tested here.", "the_layer_alone_in_rev-vdW-DF2": {"copies_by_their_bonds": {"O to 2 Si": 12, "O to 2 Si and 1 W": 3, "O to 1 Si and 1 W": 1}, "copies_under_a_slab_atom": 3, "it_rebuilds_the_face": "It moves atoms of the slab by up to about 1.7 Å."}, "known_errors": ["Against 9 binding energies of H, O and small molecules on Ru, Rh and Ir, derived from measurements, the mean absolute error was 0.33 eV (29% of the mean size) in rev-vdW-DF2, 0.49 (43%) in r²SCAN+rVV10, 0.33 (29%) in optB88-vdW and 0.29 (25%) in RPBE. In rev-vdW-DF2, all of them were too strong. RPBE's error is mostly that of NH₃ and two alkanes, which it binds too weakly or not at all. In rev-vdW-DF2, 7 differences between them of over 0.2 eV (0.61 on average) were 25% off, and 100% had the right sign. So rev-vdW-DF2 missed our pass mark (0.2 eV and 25%, with differences under 50% off and 85% right in sign). Trends between faces are barely tested. No measured case had a halogen, a precursor or a large ligand, or was on Mo or a compound.", "That check is of clean faces. Among spectators only two values were checked, water's binding among O on Ru and CO's barrier to burning among O on Rh (with 0.44 of a layer, against the measured 0.5), and the mean absolute error was 0.18 eV (20% of the mean size) in rev-vdW-DF2, 0.33 (37%) in r²SCAN+rVV10, 0.18 (21%) in optB88-vdW and 0.27 (30%) in RPBE. These are too few for a pass.", "A lower arrangement may exist. A fragment that is no step's reactant has seldom had such a start.", "Of 161 random states and tops on covered faces, a search twice as long from another seed found one lower by over 0.1 eV for 29 (18%), by 1.12 eV at most, and only a higher one for 25. It found one for 1 of the 2 that had none.", "In 14 random cases with no spin in the narrower cells, VASP's r²SCAN+rVV10 gave the saddles' heights over their two ends within 0.008 eV of this program's on average (1.0% of their mean size), and 0.04 eV at worst."], "search": "The learned potential PET-MAD relaxed 124 starts, and then 64 changes to the lowest. Some were set aside, as it bonded to a spectator (27 starts); one of the slab's atoms left its site (13 starts); it broke up (7 starts). Another learned potential relaxed the lowest again. DFT relaxed 5 of the proposed structures.", "reaction": "SiH4(g) + HCl(g) → SiH2Cl* + 1.5 H2(g)", "its_energy_eV": {"covered": {"rev-vdW-DF2": -0.98, "r²SCAN+rVV10": -0.99, "optB88-vdW": -1.16, "RPBE": -0.17, "range": "0.99 eV, 120% of their mean size (0.18 eV without RPBE)", "signs": "agree"}, "clean": {"rev-vdW-DF2": -1.7, "r²SCAN+rVV10": -1.8, "optB88-vdW": -1.76, "RPBE": -1.2}}, "rise_from_the_clean_face_eV": {"rev-vdW-DF2": 0.71, "r²SCAN+rVV10": 0.82, "optB88-vdW": 0.6, "RPBE": 1.03, "range": "0.43 eV, 54% of their mean size (0.22 eV without RPBE)", "signs": "agree"}, "in_rev-vdW-DF2": {"bonded": "Si to 1 Si", "bonded_on_the_clean_face": "Si to 1 Si", "bonds_to_the_slab_Å": {"Si1–Si(s)": [2.42]}, "own_bonds_Å": {"Si1–H2": 1.49, "Si1–H3": 1.57, "Si1–Cl4": 2.06}, "bader_charge_e": -0.1, "bader_charges_e": {"Si1": 1.85, "H2": -0.6, "H3": -0.63, "Cl4": -0.72}, "work_function_eV": {"the_layer_alone": 5.9, "with_it": 5.84}, "wavenumbers_cm-1": "48 77 119 208 275 487 537 728 782 942 1647 2162", "to_the_nearest_spectators_Å": ["H3–O(l) 2.75", "Si1–O(l) 2.91", "Si1–O(l) 3.20"], "structure_Å": "Si1 0.00 0.00 1.92; H2 -0.09 -1.20 2.80; H3 1.44 -0.08 1.29; Cl4 0.05 1.66 3.14; Si(s) -1.55 0.19 0.08; O(l) 3.99 0.73 0.64; O(l) 0.66 -2.48 0.55; O(l) -1.70 -1.52 -0.32"}, "notes_on_the_results": {"doubts": ["SiH2Cl*, with the layer, moves an atom of the slab by about 1.69 Å, so it doesn't simply lie on the face as that was cut."]}, "run_times": ["a search for a fragment's layers with the learned potential PET-MAD (113 atoms): 4,256 s on 16 vCPUs (AMD EPYC).", "anneals by molecular dynamics, and relaxations with a learned potential, and not DFT (100 atoms): 118 s on one shared H100.", "relaxations with a learned potential, and not DFT, 2 runs (100 to 104 atoms): 2 to 3 s each on one shared H100.", "rev-vdW-DF2 relaxation of a slab in our DFT code, 8 runs (100 to 104 atoms): 80 to 172 s each on 16 vCPUs (AMD EPYC, Intel Xeon).", "rev-vdW-DF2 single point on a slab in our DFT code, with a search for lower electronic states, 3 runs (100 to 104 atoms): 46 to 299 s each on 16 vCPUs (AMD EPYC, Intel Xeon).", "a search for a fragment's poses with the learned potential PET-MAD (88 atoms): 281 s on 16 vCPUs (AMD EPYC).", "a search for a fragment's poses among spectators with the learned potential PET-MAD (104 atoms): 843 s on 16 vCPUs (Intel Xeon).", "r²SCAN+rVV10 single point on a slab in our DFT code, with a search for lower electronic states, 2 runs (100 to 104 atoms): 146 to 440 s each on 16 vCPUs (AMD EPYC, Intel Xeon).", "optB88-vdW single point on a slab in our DFT code, with a search for lower electronic states, 2 runs (100 to 104 atoms): 39 to 60 s each on 16 vCPUs (AMD EPYC).", "RPBE single point on a slab in our DFT code, with a search for lower electronic states, 2 runs (100 to 104 atoms): 35 to 41 s each on 16 vCPUs (AMD EPYC).", "rev-vdW-DF2 force constants of an adsorbate by finite differences in our DFT code (104 atoms): 264 s on 16 vCPUs (AMD EPYC)."]}